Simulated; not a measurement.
{"step": "IrCl(CO)3* + O* → IrCl(CO)2* + CO2*", "face": "Ir(111)", "about": "Part of a network of reactions for the thermal atomic layer deposition of Ir on itself. The slab was cut from the crystal at rev-vdW-DF2's lattice (a = 3.859 Å), and is 11.1 Å thick, with its lowest 67% of atoms held. In rev-vdW-DF2's tests of this slab with Cl, CO and an adatom, a finer k-mesh than the energies' moved an energy of adsorption by up to 0.02 eV (1.0%), a wider cell (where the site was the same) by 0.05 eV (2.3%), and more held layers by 0.06 eV (2.9%), where the percentages are of those energies' mean size.", "method": "Plane-wave PAW DFT in our DFT code. rev-vdW-DF2 made the structures and vibrations, from starts that learned potentials proposed, and r²SCAN+rVV10, optB88-vdW and RPBE are single points on those structures. optB88-vdW is close kin to rev-vdW-DF2, so their agreement shows little, and RPBE has no dispersion, so it binds large fragments too weakly. A star marks what is adsorbed. Each fragment is alone in its cell on a clean face, where a film that grows is crowded and rough. Energies are electronic, with no zero-point energy unless they say so. The slab is Ir96, with its lowest 64 atoms held, in a cell of 1.03 nm² by 30 Å, with a dipole correction. Its k-mesh is 2×2 shifted for structures and 3×3 shifted for energies, which are extrapolated from a Gaussian smearing of 0.2 eV. Each energy had a search for lower electronic states. rev-vdW-DF2's also tested for a magnet, and the other methods have spin only where it found one. Wavenumbers are with the slab held still, so by the reduced mass the stretch of a bond to one of its atoms is too low, by up to about half where that atom is much the lighter. Reactants and products are each at their lowest found, and apart, from runs that aren't among those timed here. For a metal complex that any cycle doses, a whole silane, H2, O2, O3 and N2O, that is only among the forms in which it lands from the gas. Atoms count as bonded within 1.22 times the sum of their covalent radii plus 0.1 Å, and hollows of different stacking aren't told apart.", "search": "The learned potential PET-MAD began 18 scans and 40 guesses with the bonds half made, and refined the lowest, which it also tried at 24 other places. Another learned potential climbed from 32 copies of the lowest tops. DFT tried 3 of the lowest paths, and a lower one may exist. Moves between sites and conformers are taken to be faster than the step. One calculator jumped between all these structures, which is the likely cause of any warning on its trajectory's energy.", "known_errors": ["Against 15 barriers of small molecules on Ru, Rh, Ir and NiAl, derived from measurements (three are those of functionals that match molecular beams, one of them RPBE), the mean absolute error was 0.41 eV (46% of the mean size) in rev-vdW-DF2, 0.50 (55%) in r²SCAN+rVV10, 0.35 (39%) in optB88-vdW and 0.16 (18%) in RPBE. On average rev-vdW-DF2 put the 7 from the gas 0.56 eV (77%) too low, the 5 splittings on the surface 0.29 eV (31%) too low and the 3 recombinations 0.28 eV (22%) too high. In rev-vdW-DF2, 29 differences between them of over 0.2 eV (0.87 on average) were 58% off, and 86% had the right sign. So rev-vdW-DF2 missed our pass mark (0.2 eV and 25%, with differences under 50% off and 85% right in sign). RPBE met it. Trends between faces are barely tested. No measured case had a halogen, a precursor or a large ligand, or was on Mo or a silicide.", "In all 26 whole reactions that were checked against tabulated enthalpies (of metal halides, carbonyls and RuO₄), all four methods put the way from the gaseous precursor to the film too far uphill, by a mean 1.6 to 1.9 eV a molecule (47% to 57% of the mean size). Their spread doesn't show this error, and how it's shared among the steps is unknown.", "A random 162 steps were searched again on PET-MAD alone, about three times as hard and from another seed. In rev-vdW-DF2 its top was over 0.1 eV lower (about 14% of a typical barrier) in 24, and that much higher in 11. Only 10 of the lower ones were converged saddles that lead to the products, and those were at most 0.5 eV lower.", "As a test of the program alone, VASP made r²SCAN+rVV10 single points on the same structures for 1099 steps of smaller fragments without spin. Its barriers differed from our DFT code's by a mean 0.004 eV (0.6% of their mean size), and by at most 0.03."], "outcome": "The top is a saddle that was converged on DFT's forces, with a negative curvature along its mode. DFT relaxations from its two sides gave the structures before and after it. Those could stop at 0.05 eV/Å, so either may be a shelf and no true minimum. It's the highest point of a path of several stages, not all of which DFT followed.", "top_above_the_reactants_eV": {"rev-vdW-DF2": 1.19, "r²SCAN+rVV10": 1.29, "optB88-vdW": 1.19, "RPBE": 1.26, "range": "0.10 eV, 8% of their mean size (0.10 eV without RPBE)"}, "reaction_energy_eV": {"rev-vdW-DF2": 0.21, "r²SCAN+rVV10": 0.39, "optB88-vdW": 0.14, "RPBE": -0.42, "range": "0.81 eV, 279% of their mean size (0.25 eV without RPBE)", "signs": "differ, but only by RPBE's"}, "rates": {"about": "By transition-state theory, at kT/h over the highest in free energy of the top and the two sides, with no tunnelling, diffusion or count of equivalent paths. Where two fragments meet, a constant is per site, and is to be multiplied by both coverages. The adsorbate's atoms vibrate harmonically on a rigid slab, with imaginary modes and those under 50 cm⁻¹ raised to that, which understates the entropy of what is loosely bound.", "°C": [200, 300, 400], "forward": {"rev-vdW-DF2_zero_point_change_to_the_top_eV": -0.02, "rev-vdW-DF2_prefactor_over_the_top_at_300_°C_per_s": "3.9e+12", "log10_rate_constant_per_s": {"rev-vdW-DF2": [0.1, 2.3, 3.8], "r²SCAN+rVV10": [-1.0, 1.4, 3.1], "optB88-vdW": [0.1, 2.3, 3.8], "RPBE": [-0.7, 1.7, 3.3], "range": [1.1, 0.9, 0.7], "range_without_RPBE": [1.1, 0.9, 0.7]}}, "backward": {"rev-vdW-DF2_zero_point_change_to_the_top_eV": -0.06, "rev-vdW-DF2_prefactor_over_the_top_at_300_°C_per_s": "2.0e+10", "log10_rate_constant_per_s": {"rev-vdW-DF2": [0.5, 2.2, 3.4], "r²SCAN+rVV10": [1.4, 2.9, 4.0], "optB88-vdW": [-0.2, 1.6, 2.9], "RPBE": [-7.0, -4.0, -1.8], "range": [8.4, 6.9, 5.8], "range_without_RPBE": [1.6, 1.3, 1.1]}}}, "in_rev-vdW-DF2": {"apart": {"IrCl(CO)3*": "Ir to 3 Ir; C to 1 Ir (×2); Cl to 1 Ir", "O*": "O to 3 Ir", "IrCl(CO)2*": "Ir to 3 Ir; C to 1 Ir; Cl to 1 Ir", "CO2*": "no bond to the slab"}, "along_the_path": {"before": {"eV_against_the_top_on_the_structures_mesh": -0.92, "parting_Ir1–C2_Å": 2.33, "forming_C2–O9_Å": 2.88, "bonded": "Ir to 3 Ir; C to 1 Ir (×2); Cl to 1 Ir; O to 3 Ir"}, "top": {"eV_against_the_top_on_the_structures_mesh": 0.0, "parting_Ir1–C2_Å": 2.56, "forming_C2–O9_Å": 1.89, "bonded": "Ir to 3 Ir; C to 1 Ir (×2); Cl to 1 Ir; O to 2 Ir"}, "after": {"eV_against_the_top_on_the_structures_mesh": -1.18, "parting_Ir1–C2_Å": 2.66, "forming_C2–O9_Å": 1.29, "bonded": "Ir to 3 Ir; C to 1 Ir (×2); Cl to 1 Ir; O to 1 Ir"}}, "at_the_top": {"bonds_to_the_slab_Å": {"Ir1–Ir(s)": [2.55, 2.73, 2.77], "C2–Ir(s)": [1.97], "C6–Ir(s)": [1.96], "Cl8–Ir(s)": [2.46], "O9–Ir(s)": [2.04, 2.07]}, "own_bonds_Å": {"C2–O3": 1.17, "Ir1–C4": 1.86, "C4–O5": 1.15, "Ir1–C6": 2.1, "C6–O7": 1.18, "Ir1–Cl8": 2.45}, "bader_charge_e": -0.98, "bader_charges_e": {"Ir1": 0.5, "C2": 0.99, "O3": -1.08, "C4": 0.99, "O5": -1.07, "C6": 0.82, "O7": -1.06, "Cl8": -0.34, "O9": -0.73}, "work_function_eV": {"clean": 5.75, "with_it": 5.94}, "d_band_centre_of_the_bonded_atoms_when_clean_eV": -2.13, "largest_move_of_a_slab_atom_Å": 0.29, "wavenumbers_cm-1": "397i 51 56 70 80 88 96 117 138 168 186 217 239 279 320 384 408 413 451 454 459 504 526 568 1813 1843 2022", "structure_Å": "Ir1 0.00 0.00 2.22; C2 -0.82 -2.41 1.97; O3 -0.58 -2.76 3.06; C4 0.44 1.44 3.31; O5 0.73 2.38 3.91; C6 -2.02 0.56 2.23; O7 -2.76 0.64 3.14; Cl8 2.12 -1.21 2.48; O9 -2.60 -2.92 1.59; Ir(s) -1.84 0.71 0.28; Ir(s) -0.41 -1.75 0.16; Ir(s) 0.94 0.72 -0.04; Ir(s) 2.32 -1.70 0.08; Ir(s) -1.86 -4.09 0.05; Ir(s) -3.22 -1.74 0.05"}}, "run_times": ["a search for a fragment's poses with the learned potential PET-MAD (104 atoms): 757 s on 16 vCPUs (AMD EPYC).", "a search for a step's saddles with the learned potential PET-MAD (105 atoms): 2,628 s on 16 vCPUs (AMD EPYC).", "rev-vdW-DF2 search for a saddle and its ends in our DFT code, with the learned potential PET-MAD choosing the steps, 2 runs (105 atoms): 956 to 1,148 s each on 16 vCPUs (AMD EPYC).", "rev-vdW-DF2 relaxation of a slab in our DFT code (96 atoms): 58 s on 16 vCPUs (AMD EPYC).", "rev-vdW-DF2 single point on a slab in our DFT code, with a search for lower electronic states, 3 runs (96 to 105 atoms): 37 to 584 s each on 16 vCPUs (AMD EPYC).", "r²SCAN+rVV10 single point on a slab in our DFT code, with a search for lower electronic states, 2 runs (96 to 105 atoms): 276 to 284 s each on 16 vCPUs (AMD EPYC).", "optB88-vdW single point on a slab in our DFT code, with a search for lower electronic states, 2 runs (96 to 105 atoms): 70 to 95 s each on 16 vCPUs (AMD EPYC).", "RPBE single point on a slab in our DFT code, with a search for lower electronic states, 2 runs (96 to 105 atoms): 52 to 77 s each on 16 vCPUs (AMD EPYC).", "searches for saddles and their ends with a learned potential, and not DFT (105 atoms): 15 s on one shared H100.", "rev-vdW-DF2 force constants of an adsorbate by finite differences in our DFT code, 2 runs (105 atoms): 701 to 1,062 s each on 16 vCPUs (AMD EPYC)."]}